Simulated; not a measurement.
{"formula": "BaSr4Fe5O15", "space_group": "P4/mmm", "property": "lattice thermal conductivity", "of": {"temperature_K": 600}, "method": {"name": "the phonons' Boltzmann equation with three-phonon, four-phonon and isotope scattering but none by electrons or spins, and wave-like tunnelling between branches, on forces from r²SCAN+U", "program": "The DFT code, phono3py 4.13 and FourPhonon 1.3, with our own scripts for the force constants", "known_error": "In our tests near 300 K, some in PBEsol, crystals that were too anharmonic for this method or had imaginary modes came out at 0.3 to 4 times the measured value."}, "notes": ["Ba and Sr are ordered here on sites with like surroundings, over which a real sample may mix them at random. The conductivity is the ordered model's. Scattering by disorder is left out, so the disordered alloy's may be several times lower, above all where it mixes unlike masses.", "The forces are those of the ferromagnetic state that was calculated, at 0 K. Heat that the spins carry is left out, and so is their scattering of phonons. That scattering would lower the lattice's part, above all where the spins are disordered. In r²SCAN+U the crystal has no gap, or one of under 0.1 eV. Heat that electrons carry, which is most of a good metal's, is left out, and so is their scattering of phonons. In our test, InAs, InSb and black phosphorus, whose calculated gaps are under 0.1 eV, came within 13% of their measured conductivities. Cu, TiC and θ-TaN came within 15% of the lattice's part in published calculations that have that scattering, but W was 4 times as high. Al was about 2 to 3.5 times as high as published even without it. TiN, HfN, TaC and NbC, which were checked for their high values, were 4 to 9 times as high as published lattice parts.", "An element's sites are numbered in the order in which the structure lists them.", "The supercells' electrons are smeared by 0.2 eV, which weakens any anomaly that comes from the Fermi surface.", "Wavevectors q are in the reciprocal axes of the conventional cell.", "The remaining notes are on the crystal's structure and ground state.", "r²SCAN+U can choose the wrong magnetic order, or give one to a crystal that really has none."], "caution": "Some of these results are doubtful; see the notes after them.", "values": {"conductivity_W_per_m_K": null}, "structure": {"cell": {"a": 3.871, "c": 19.375}, "sites": [["Ba", "1a", 0, 0, 0], ["Sr", "2g", 0, 0, 0.203], ["Sr", "2g", 0, 0, 0.401], ["Fe", "1d", 0.5, 0.5, 0.5], ["Fe", "2h", 0.5, 0.5, 0.1034], ["Fe", "2h", 0.5, 0.5, 0.302], ["O", "1c", 0.5, 0.5, 0], ["O", "2e", 0, 0.5, 0.5], ["O", "2h", 0.5, 0.5, 0.2038], ["O", "2h", 0.5, 0.5, 0.4011], ["O", "4i", 0, 0.5, 0.1057], ["O", "4i", 0, 0.5, 0.3025]], "relaxed_in": "r²SCAN+U (U = 2.5 eV on Fe)", "starting_structure": "a calculated one from the Materials Project"}, "ground_state": {"method": "r²SCAN+U", "program": "dft", "energy_above_hull_meV_per_atom": 11, "magnetic_order": "ferromagnetic"}, "notes_on_the_results": {"notes": ["The conductivity isn't settled, since at 600 K the calculated widths of its phonons are on average 10.6% of their frequencies, and we trust this perturbation theory only up to 8%. The fitted force constants give no imaginary phonon.", "The solution itself came to 2.97 W/(m K), as a mean over directions. That and the figures below may be far off, and count as no values. In our tests, crystals that were too anharmonic mostly came out at 0.4 to 0.9 times their measured conductivities, but CuI at 4 times. The force constants were fitted to the forces in 56 randomly displaced supercells, without the long-range forces of Born charges, which need a gap.", "By direction, the solution came to 3.22 W/(m K) in the plane of a and b, and 2.45 along c.", "The heat capacity is 3.41 MJ/(m³ K). In displacements as large as classical thermal motion's, the cubic forces are 25% of the harmonic ones. The strongest bonds set that figure, which says little of a loosely held atom. Over all the modes, most of which carry little heat, the phonons' widths are on average 10.6% of their frequencies. Four-phonon collisions make 15% of the scattering of those that carry the heat.", "Half of the heat is carried by phonons below 97 cm⁻¹, and nine tenths below 365, in a spectrum that reaches 548. Half is carried by free paths of over 4.2 nm, in modes that hold 1.4% of the heat capacity. Half is carried by phonons that are faster than 3.7 km/s, and half by those that live longer than 1.5 ps. These medians follow whichever modes still carry the heat, so more scattering can raise them.", "By frequency, in steps of 50 cm⁻¹ from zero, the shares of the heat are 24, 30, 10, 7, 5, 7, 7, 6 and 4%, with 3% above 450. By branch, counted from the lowest at each wavevector, the first 6 carry 13, 19, 7, 5, 7 and 2%, and the other 69 together 48%.", "These are the 8 modes with the largest shares of the heat on this mesh of 243 wavevectors, each with its number of equivalent wavevectors, its frequency, speed and lifetime, and their joint share: branch 2 at q = (1/9, 0, 1/3), ×8, 48 cm⁻¹, 4.0 km/s, 7.5 ps, 5.4%; branch 2 at q = (1/9, 0, 0), ×4, 41 cm⁻¹, 4.1 km/s, 10 ps, 4.9%; branch 5 at q = (1/9, 0, 1/3), ×8, 76 cm⁻¹, 6.1 km/s, 2.8 ps, 4.7%; branch 1 at q = (1/9, 0, 0), ×4, 41 cm⁻¹, 4.0 km/s, 8.9 ps, 4.2%; branch 3 at q = (1/9, 0, 0), ×4, 63 cm⁻¹, 6.0 km/s, 2.8 ps, 2.8%; branch 2 at q = (0, 0, 1/3), ×2, 25 cm⁻¹, 4.2 km/s, 17 ps, 2.2%; branch 1 at q = (0, 0, 1/3), ×2, 25 cm⁻¹, 4.2 km/s, 17 ps, 2.2%; branch 7 at q = (1/9, 1/9, 1/3), ×8, 99 cm⁻¹, 4.9 km/s, 2.1 ps, 2.0%. The modes nearest Γ also stand for the longer waves that the mesh misses, so their shares, and those of the lowest frequencies, depend on the mesh. The four-phonon rates are sampled at random, so the lifetime and share of a mode that is scattered mostly that way can be far off.", "It would be 13% higher without four-phonon scattering, the same with one isotope of each element, and 1% lower by relaxation times, which treat every collision as resisting the flow. Tunnelling between modes gives 37% of it, or 1.1 W/(m K), which is left out of the shares of the heat above. Our own correction for the longest sound waves, which phono3py's mesh samples poorly, gives 8% of the conductivity. In grains of 100 nm, whose walls scatter every phonon, it is 2.75 W/(m K), or 93% as much. That includes 1.1 W/(m K) of tunnelling, which was calculated again with the walls' scattering added to the modes' widths. Of the heat in those grains, tunnelling aside, half is carried below 105 cm⁻¹ and nine tenths below 373, and the lowest three branches carry 34%. With tunnelling, the conductivity within such a grain is 3.00 W/(m K) along a, 3.00 along b and 2.25 along c. Tunnelling isn't calculated again for the mean values without four-phonon scattering and with one isotope of each element, but is held at 1.1 W/(m K).", "By the fitted force constants, the lowest optical mode at Γ is 68 cm⁻¹, moving the atoms mostly perpendicular to c, with 33% of its kinetic energy on Sr (30% on Sr2), 28% on Ba, 23% on Fe (10% on Fe2) and 16% on O; and the lowest mode of the waves that double the cell, at Z, is 36 cm⁻¹, moving the atoms mostly perpendicular to c, with 28% of its kinetic energy on Ba, 26% on Sr (23% on Sr1), 26% on Fe (19% on Fe2) and 21% on O (10% on O5). Under 40 cm⁻¹ the fit can be off by tens of cm⁻¹, and can hide a weak instability. A mode can be low because its atoms are heavy, so these shares needn't show which atom is held most loosely.", "At 600 K its phonons are strongly damped. Heat then also shifts their frequencies, which is left out, and can change the value by a third or more. This cell is nearly made up of copies of a smaller one, whose branches it folds together, so tunnelling's share isn't settled. In our test, on structures that a learned potential relaxed and with its forces, practically pure MgO, Si and AlN in cells of 16 to 64 atoms got 11 to 25% less conductivity than in their own cells, and up to 22% of it counted as tunnelling, against under 1%.", "A separate calculation of its harmonic spectrum, by frozen waves, found no imaginary mode at its own wavevectors.", "The remaining notes are on the crystal's structure and ground state.", "The Fe ions lie on a symmetry axis and, by a rough count from the net moment, may have their d level partly filled, and no run started from a Jahn–Teller distortion that alternates from ion to ion. So r²SCAN+U could have missed a gap that needs such a distortion, or an order of the orbitals or charges.", "The crystal comes out as a metal with its U, which suits insulators: a U favours moments, and an order of charges or orbitals that would open a gap can be missed."]}, "run_times": {"this_property": ["Drawing of randomly displaced supercells: 2 s on 4 vCPUs (Intel Xeon).", "r²SCAN+U single point, 60 runs (spin-polarised): from 2.1 min (75 atoms, 30 k-points) to 16 min (125 atoms, 32 k-points) on 16 vCPUs, summing to 6.2 h.", "phono3py and FourPhonon, phonon Boltzmann transport with three-phonon scattering and randomly sampled four-phonon processes, after a fit of force constants to given forces (25 atoms, 243 three-phonon q-points): 6.5 min on 16 vCPUs (AMD EPYC).", "Together these used 101 vCPU-hours."]}}